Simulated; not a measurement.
{"formula": "Ga(NH3)F3", "space_group": "Aem2", "property": "surface energy and band edges", "of": {"face": "(0 0 1)", "terminations": ["half a plane of F, with F at 1.60 Å and Ga at 1.83 Å beneath it as cut", "half a plane of F, with 2 H at 0.58 Å beneath it as cut"]}, "method": {"name": "r²SCAN+rVV10 on a slab", "program": "dft"}, "notes": ["The cut leaves half of one plane on each side, and a face that ends in a whole plane can have very different values.", "The cut breaks 3.4 Ga–F (1.84 Å) bonds per nm², besides 10.2 H···F (1.86 to 1.98 Å) hydrogen bonds, for the two new faces together.", "The slab's two sides differ, so its energy and stress are their means, and any pair of numbers is in the order of the terminations.", "The slab is bare and stoichiometric. A learned potential (PET-OMat) chose its cut.", "The remaining notes are on the crystal's structure and ground state.", "The gap in r²SCAN+rVV10 is typically 20 to 30% too narrow, by our tests."], "caution": "Some of these results are doubtful; see the notes after them.", "values": {"mean_surface_energy_J_per_m2": null, "ionisation_energy_eV": null, "electron_affinity_eV": null}, "structure": {"cell": {"a": 5.416, "b": 5.428, "c": 9.566}, "sites": [["Ga", "4c", 0.2514, 0.25, 0], ["N", "4c", 0.2022, 0.25, 0.2038], ["H", "4c", 0.0198, 0.25, 0.2319], ["H", "8d", 0.2813, 0.0981, 0.2481], ["F", "4a", 0, 0, 0.4765], ["F", "4b", 0.5, 0, 0.0175], ["F", "4c", 0.2951, 0.25, 0.8087]], "relaxed_in": "r²SCAN+rVV10", "starting_structure": "a measured one from the Crystallography Open Database", "slab": {"atoms": 160, "thickness_A": 23.9, "surface_cell": {"a": 7.67, "b": 7.67, "gamma": 90.1}}}, "ground_state": {"method": "r²SCAN+rVV10", "program": "dft", "energy_above_hull_meV_per_atom": 0, "magnetic_order": "none"}, "notes_on_the_results": {"notes": ["As cut, the slab has an electric field inside, from a polar cut or from charge that passes between its sides, and it wasn't relaxed. Another termination of this face needn't have one. Such a field tilts a slab's levels, and makes its energy depend on its thickness. So its figures are unreliable, and none is given as a value."], "on_the_method": {"known_error": "None applies, since it gives no value."}}, "run_times": {"this_property": ["The learned potential PET-OMat, first guess at the structure, which DFT may not use (16 atoms): 8 s on 4 vCPUs (AMD EPYC).", "The learned potential PET-OMat, screening and relaxations of candidate slabs, 5 runs (at most 128 atoms): from 2.2 min (1 face) to 12 min (12 faces) on 16 vCPUs (AMD EPYC), summing to 26 min.", "r²SCAN+rVV10 relaxation in a fixed cell, 10 runs (9 k-points, cell with vacuum): from 11 s (32 atoms, 8 steps) to 2.2 min (128 atoms, 9 steps) on 16 vCPUs, summing to 10 min.", "r²SCAN+rVV10 single point, 24 runs: from 8 s (48 atoms, 16 k-points, cell with vacuum) to 3.3 min (80 atoms, 80 k-points, cell with vacuum) on 16 vCPUs, summing to 19 min.", "r²SCAN+rVV10 single point, 8 runs: from 11 s (16 atoms, 80 k-points) to 32 s (32 atoms, 42 k-points) on 4 vCPUs (Intel Xeon), summing to 2.7 min.", "r²SCAN+rVV10 single point with band energies, 5 runs (cell with vacuum): from 25 s (48 atoms, 16 k-points, bands at 38 k-points) to 1.9 min (128 atoms, 9 k-points, bands at 20 k-points) on 16 vCPUs, summing to 5.7 min.", "r²SCAN+rVV10 single point with band energies, 2 runs (16 atoms, bands at 1 k-point): 11 s (36 k-points) and 13 s (64 k-points) on 4 vCPUs (Intel Xeon).", "HSE06 single point with band energies (16 atoms, 36 k-points, bands at 3 k-points): 16 s on 16 vCPUs (Intel Xeon).", "HSE06 single point, 4 runs (cell with vacuum): from 18 s (32 atoms, 9 k-points) to 96 s (80 atoms, 4 k-points) on 16 vCPUs, summing to 3.6 min.", "Together these used 18 vCPU-hours.", "These runs were for 9 cuts of its faces together."]}}